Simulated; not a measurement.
{"title": "Diffusion of Na through Mo₃Si, by Mo vacancies", "series": ["Guests in Mo₃Si, on the Mo site", "Na in silicides, on a metal's site"], "method": "Plane-wave PAW DFT in our DFT code, in a neutral periodic cell of the ideal crystal, of fixed size, at 0 K, with no zero-point energy or spin–orbit coupling. The learned potential PET-MAD-S 1.6 proposed starting structures, and gives none of the values. r²SCAN relaxed them with quicker settings: a 2×2×2 k-mesh, a smearing of 0.2 eV, coarser grids, larger cores for a host's late metals, and plane waves that fade out around 390 eV. r²SCAN's energies are single points at those structures, on a 5×5×5 mesh (interpolated from a coarser one) with that cutoff at 450 eV and a search for lower electronic and magnetic states, and are extrapolated from a smearing of 0.1 eV to none. PBEsol, RPBE and optB86b-vdW gave single points on the coarse mesh, with spin only where r²SCAN has moments and with those structures stretched to each one's own lattice, and take r²SCAN's correction for the mesh.", "search": "The potential found 8 forms and tried 61 paths between them. r²SCAN then made 17 relaxations, screened the saddles that could matter by single points, and made 14 climbing-image elastic bands, from bent starts. No saddle's vibrations were calculated. The search allows one vacancy, within 4.6 Å of the guest, and at most one host atom on a wrong site, so it leaves out clusters of vacancies. This is diffusion through the perfect lattice, while in a real film grain boundaries are often much faster.", "definitions": "The migration barrier is the highest saddle of the lowest path found on which the guest can travel without end, over the defect's lowest form. The pair has to travel as a whole, so the vacancy must also get round the guest, or leave it and come back. A binding energy is positive where the two attract. The activation energies are the highest saddle over the lone guest on its site, with and without the cost of making the vacancy, and hold at low temperature while few guests are paired. But where a vacancy costs less than the binding energy, most guests on these sites are paired in equilibrium, so the one with equilibrium vacancies counts from the pair, and equals the migration barrier. Clusters aren't allowed for. A guest that prefers another sort of site has to pay that difference too. A removed host atom goes to a reservoir at either of two limits. Each is where the host meets that pure element (body-centred cubic Mo; diamond-cubic Si) or, if that comes first, where the other element's vacancies cost nothing. Each method has its own limits, which are named as in r²SCAN. These are outer bounds, which ignore antisites, the host's other compounds and any that the guest would form. A relaxation volume is by how much the defect would swell a free crystal, and directions are on the conventional cell's three axes.", "known_errors": "Against measurements, the main method's activation energies with equilibrium vacancies, taken at a pure element's chemical potential or midway between the two and not at these records' narrower limits, were 51% off on average (2.25 eV, and at worst 101% too high, for Mo in MoSi₂) for 10 cases in TiC, ZrC, NbC, NiAl, MoSi₂, TiSi₂, CoSi₂ and TiN, and 9 were too high. That misses our mark for the values. The other functionals erred alike. The cell's size and the search's limits explain a part. The rest, which wasn't tested, is probably that real samples are off stoichiometry, and diffuse by clusters of defects or along boundaries. So diffusion in a real film may be many decades faster. The barrier wasn't checked apart from the other terms. In tests, a final mesh 1.6 times as dense moved 9 barriers by 0.01 eV on average (0.4% of their size, and 0.03 eV at most), and 21 vacancies' formation energies by 0.03 eV on average (1.4% of their size, and 0.13 eV at most). Cells of twice the size moved 14 barriers by 0.09 eV on average (3.0% of their size, and 0.39 eV at most), and 12 vacancies' formation energies by 0.07 eV on average (2.3% of their size, and 0.29 eV at most). VASP in our DFT code's place moved 7 barriers by 0.01 eV on average (0.3% of their size, and 0.02 eV at most), and 4 vacancies' formation energies by 0.01 eV on average (0.3% of their size, and 0.02 eV at most). The search can miss a lower path or form. Of 53 routes that a test searched again, twice as hard and with other potentials, 4 ended with a saddle or a resting form over 0.1 eV lower, and 2 with one that much higher, by up to 23% of the barrier. Binding energies are less sure in proportion. The denser mesh moved 7 of them by 0.03 eV on average (9% of their size, and 0.06 eV at most), and the larger cells moved 10 by 0.04 eV (10%, and 0.14 eV at most).", "host": {"name": "Mo₃Si", "structure": "Cr₃Si type (A15)", "space_group": "Pm-3n (223)", "r²SCAN lattice constants, Å": [4.884, 4.884, 4.884], "r²SCAN bulk modulus, GPa": 264, "supercell": "128 sites, at least 13.81 Å from their images", "formation energy, eV per atom": {"r²SCAN": -0.33, "PBEsol": -0.37, "RPBE": -0.31, "optB86b-vdW": -0.31}, "r²SCAN mean Bader charges, e": {"Mo": 0.21, "Si": -0.62}, "r²SCAN chemical potentials, in eV from the pure elements'": {"Mo-rich": {"Mo": 0.0, "Si": -1.32}, "Si-rich": {"Mo": -0.44, "Si": 0.0}}}, "values": {"migration barrier, eV": {"r²SCAN": 3.58, "PBEsol": 3.56, "RPBE": 3.36, "optB86b-vdW": 3.38}, "vacancy's formation energy, eV": {"against pure Mo": {"r²SCAN": 2.22, "PBEsol": 2.33, "RPBE": 2.03, "optB86b-vdW": 2.16}, "Mo-rich": {"r²SCAN": 2.22, "PBEsol": 2.33, "RPBE": 2.03, "optB86b-vdW": 2.16}, "Si-rich": {"r²SCAN": 1.78, "PBEsol": 1.83, "RPBE": 1.62, "optB86b-vdW": 1.75}}, "activation energy with equilibrium vacancies, eV": {"Mo-rich": {"r²SCAN": 4.76, "PBEsol": 4.82, "RPBE": 4.29, "optB86b-vdW": 4.53}, "Si-rich": {"r²SCAN": 4.32, "PBEsol": 4.33, "RPBE": 3.88, "optB86b-vdW": 4.13}}, "binding energy of the lowest pair, eV": {"r²SCAN": 1.04, "PBEsol": 1.06, "RPBE": 1.1, "optB86b-vdW": 1.01}, "activation energy at a fixed concentration of vacancies, eV": {"r²SCAN": 2.54, "PBEsol": 2.49, "RPBE": 2.26, "optB86b-vdW": 2.37}, "r²SCAN binding energy of a pair 4.57 Å apart, partly with the quicker settings, eV": 0.02, "the path's highest hop that moves the guest": {"in which": "an atom of Mo moves 3.17 Å and the guest moves 1.73 Å", "its top over the lowest pair, eV": {"r²SCAN": 3.58, "PBEsol": 3.56, "RPBE": 3.36, "optB86b-vdW": 3.38}}, "directions": "That barrier is for travel along [0 1 0] or any equivalent. A vacancy that goes further than 4.6 Å from the guest wasn't tried, and might open more directions at that barrier.", "migration barrier in all three dimensions (an upper bound), eV": {"r²SCAN": 3.81, "PBEsol": 3.8, "RPBE": 3.65, "optB86b-vdW": 3.61}, "agreement": "r²SCAN, PBEsol, RPBE and optB86b-vdW put the migration barrier from 3.36 to 3.58 eV, a spread of 6% of r²SCAN's value."}, "rates": {"about": "Each is log₁₀ of a rate in s⁻¹, as ν exp(−E/kT) with that functional's energy. ν is 4.1 THz, the frequency in a sine-shaped well of the limiting hop's r²SCAN height, length and mass. That leaves out the entropy and the number of equivalent hops, which can add two or more decades, and an error of 0.1 eV is 0.75 decades at 400 °C.", "one pair's passages over the highest saddle": {"100 °C": {"r²SCAN": -35.7, "PBEsol": -35.4, "RPBE": -32.8, "optB86b-vdW": -33.1}, "400 °C": {"r²SCAN": -14.2, "PBEsol": -14.0, "RPBE": -12.5, "optB86b-vdW": -12.7}, "800 °C": {"r²SCAN": -4.2, "PBEsol": -4.1, "RPBE": -3.2, "optB86b-vdW": -3.3}}}, "the lowest form, in r²SCAN": {"form": "The guest is on a site of Mo, 0.67 Å from its centre. Empty site: Mo (1.8 Å from the guest).", "guest's nearest atoms' distances, Å": {"Si": [2.64, 2.64, 3.04, 3.04], "Mo": [2.9, 2.9, 2.9, 2.9, 2.98, 3.31, 3.31, 3.31, 3.31]}, "guest's Bader charge, e": 0.76, "guest's Bader volume, Å³": 7.3, "guest's moment, μB": 0.0, "relaxation volume, Å³": -1.4, "atoms around the guest (x y z from it, Å)": "Si -0.57 0.00 -2.58; Si -0.57 0.00 2.58; Mo -0.55 -2.57 -1.22; Mo -0.55 2.57 -1.22; Mo -0.55 -2.57 1.22; Mo -0.55 2.57 1.22; Mo 2.98 0.00 0.00; Si 1.85 2.41 0.00; Si 1.85 -2.41 0.00; Mo 1.87 -1.22 -2.44; Mo 1.87 1.22 -2.44; Mo 1.87 1.22 2.44; Mo 1.87 -1.22 2.44"}, "the highest saddle, in r²SCAN": {"on a hop in which": "an atom of Mo moves 3.17 Å and the guest moves 1.73 Å", "guest's nearest atoms' distances, Å": {"Mo": [2.54, 2.59, 2.91, 2.92, 3.0, 3.05, 3.07, 3.09, 3.15], "Si": [2.69, 2.73, 2.84, 2.91]}, "guest's Bader charge, e": 0.73, "guest's Bader volume, Å³": 6.6, "guest's moment, μB": 0.0, "relaxation volume, Å³": 1.1, "atoms around the guest (x y z from it, Å)": "Mo 2.01 -1.29 -0.85; Mo -2.59 -0.11 -0.05; Si 1.06 -0.10 2.47; Si -1.40 2.35 -0.04; Si 0.97 0.03 -2.67; Mo 1.06 2.41 -1.25; Si -1.38 -2.57 -0.05; Mo 1.05 2.45 1.20; Mo -1.39 1.12 2.42; Mo 1.06 -2.65 1.05; Mo -1.39 -1.34 2.39; Mo -1.43 1.14 -2.50; Mo -1.41 -1.33 -2.48"}, "path": {"about": "Energies here are r²SCAN's with the quicker settings, over form A, which is the lowest with the final ones. These hops can be repeated without end, and each round advances the guest by 2.44 Å along [0 1 0] on average.", "forms": {"A": {"energy, eV": 0.0, "form": "The guest is on a site of Mo, 0.67 Å from its centre. Empty site: Mo (1.8 Å from the guest)."}, "B": {"energy, eV": 1.01, "form": "The guest is on a site of Mo, 0.12 Å from its centre. Empty site: Mo (2.9 Å from the guest)."}}, "hops": [{"from": "A", "to": "B", "in which": "an atom of Mo moves 3.17 Å and the guest moves 1.73 Å", "top, eV": 3.54}, {"from": "B", "to": "B", "in which": "the guest moves 2.75 Å", "top, eV": 1.93}, {"from": "B", "to": "A", "in which": "an atom of Mo moves 3.17 Å and the guest moves 1.73 Å", "top, eV": 3.54}]}, "run_times": ["r²SCAN relaxation of the perfect supercell, in our DFT code (128 atoms): 153 s on 16 vCPUs (Intel Xeon).", "r²SCAN single points at the full cutoff, on the fine mesh with a search for lower electronic states, and on the coarse mesh, in our DFT code, 6 runs (127 to 128 atoms): 41 to 59 s each on one H100.", "single points in PBEsol, RPBE, optB86b-vdW, in our DFT code, 4 runs (127 to 128 atoms): 11 to 26 s each on one H100.", "relaxations of a reference crystal or molecule in each functional, in our DFT code, 8 runs (1 to 8 atoms): 5 to 21 s each on 8 vCPUs (AMD EPYC).", "a search for forms and paths with the learned potential PET-MAD-S 1.6, which only proposes structures (127 atoms): 1,164 s on 8 vCPUs (Intel Xeon).", "a stretch of the search for the lowest path, which is many r²SCAN relaxations and elastic bands, in our DFT code (127 atoms): 450 s on one H100.", "a search for single sites' forms with the learned potential PET-MAD-S 1.6, which only proposes structures, 2 runs (127 to 128 atoms): 107 to 691 s each on 4 vCPUs (AMD EPYC).", "r²SCAN relaxations of one site, in our DFT code, 2 runs (127 to 128 atoms): 131 to 145 s each on 8 vCPUs (AMD EPYC, AMD EPYC 9755)."]}